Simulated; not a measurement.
{"formula": "AlW3O8", "space_group": "P-1", "property": "electric field gradients and quadrupole couplings", "method": {"name": "r²SCAN+U (U = 3 eV on W)", "program": "dft", "known_error": "In our tests on 74 crystals, none a known magnet or with a U, 83 quadrupole couplings lay typically 10% from the measured ones, but small ones can be far off, and in four salts with nearly degenerate d orbitals Fe's Mössbauer splittings were mostly 1.6 to 3 times too large."}, "notes": ["The gradients are for atoms at rest. Vzz is the tensor's principal value of largest size. A coupling is the size of eQVzz/h, for the isotope's tabulated quadrupole moment Q (Stone, IAEA, INDC(NDS)-0833, 2021). A site's number counts its element's sites in the structure's order.", "Spin–orbit coupling is left out, which can move the gradients at and beside W. In our tests it moved some heavy elements' by next to nothing, and Bi's in Bi₂Se₃ by over half.", "We haven't compared a gradient at W1, W2 and W3 with measurement, so the known error doesn't cover it.", "The gradients are those of the magnetic state, whose order, uneven filling of the orbitals or slight distortion can give a site a gradient or an asymmetry that the structure's symmetry forbids. Where it makes a site's atoms differ, the largest is given. An NQR line leaves out the hyperfine field of that order, which would split it.", "The remaining notes are on the crystal's structure and ground state.", "The gap in r²SCAN+U may be too narrow, but a U on Mo or W can also open a gap in a crystal that is really a metal.", "The magnetic orders were compared without spin–orbit coupling, which is strong on W, and can change which is lowest.", "r²SCAN+U can choose the wrong magnetic order, or give one to a crystal that really has none."], "caution": "Some of these results are doubtful; see the notes after them.", "values": {"sites": {"Al": {"Vzz_1e21_V_per_m2": 0.59, "asymmetry": 0.28, "Vzz_axis": "at 53° to its shortest bond (to O)", "isotope": "27Al", "quadrupole_coupling_size_MHz": 2.1, "highest_NQR_line_MHz": 0.621}, "W1": {"Vzz_1e21_V_per_m2": -20.7, "asymmetry": 0.37}, "W2": {"Vzz_1e21_V_per_m2": -18.9, "asymmetry": 0.52}, "W3": {"Vzz_1e21_V_per_m2": 14.2, "asymmetry": 0.41}, "O1": {"Vzz_1e21_V_per_m2": 3.94, "asymmetry": 0.94, "isotope": "17O", "quadrupole_coupling_size_MHz": 2.44, "highest_NQR_line_MHz": 0.651}, "O2": {"Vzz_1e21_V_per_m2": 4.57, "asymmetry": 0.85, "isotope": "17O", "quadrupole_coupling_size_MHz": 2.83, "highest_NQR_line_MHz": 0.768}, "O3": {"Vzz_1e21_V_per_m2": -4.75, "asymmetry": 0.91, "isotope": "17O", "quadrupole_coupling_size_MHz": 2.94, "highest_NQR_line_MHz": 0.789}, "O4": {"Vzz_1e21_V_per_m2": -6.17, "asymmetry": 0.35, "isotope": "17O", "quadrupole_coupling_size_MHz": 3.82, "highest_NQR_line_MHz": 1.12}, "O5": {"Vzz_1e21_V_per_m2": -3.99, "asymmetry": 0.24, "isotope": "17O", "quadrupole_coupling_size_MHz": 2.47, "highest_NQR_line_MHz": 0.733}, "O6": {"Vzz_1e21_V_per_m2": -5.2, "asymmetry": 0.15, "isotope": "17O", "quadrupole_coupling_size_MHz": 3.22, "highest_NQR_line_MHz": 0.962}, "O7": {"Vzz_1e21_V_per_m2": 3.29, "asymmetry": 0.6, "isotope": "17O", "quadrupole_coupling_size_MHz": 2.04, "highest_NQR_line_MHz": 0.575}, "O8": {"Vzz_1e21_V_per_m2": -4.29, "asymmetry": 0.82, "isotope": "17O", "quadrupole_coupling_size_MHz": 2.65, "highest_NQR_line_MHz": 0.722}}}, "structure": {"cell": {"a": 5.045, "b": 5.528, "c": 9.22, "alpha": 91.32, "beta": 88.79, "gamma": 94.09}, "sites": [["Al", "2i", 0.2584, 0.1575, 0.2521], ["W", "2i", 0.2199, 0.6427, 0.0018], ["W", "2i", 0.2342, 0.6356, 0.4982], ["W", "2i", 0.2681, 0.1343, 0.7516], ["O", "2i", 0.0703, 0.8752, 0.6392], ["O", "2i", 0.0863, 0.8877, 0.135], ["O", "2i", 0.0987, 0.3632, 0.6293], ["O", "2i", 0.1072, 0.3688, 0.1297], ["O", "2i", 0.4091, 0.3628, 0.8894], ["O", "2i", 0.4122, 0.3816, 0.3859], ["O", "2i", 0.4022, 0.8929, 0.3612], ["O", "2i", 0.42, 0.8616, 0.8545]], "relaxed_in": "r²SCAN+U (U = 3 eV on W)", "starting_structure": "a calculated one from the Alexandria database"}, "ground_state": {"method": "r²SCAN+U", "program": "dft", "energy_above_hull_meV_per_atom": 55, "magnetic_order": "antiferromagnetic"}, "notes_on_the_results": {"notes": ["By Löwdin's projections, Al's p orbital along the axis of Vzz holds 0.43 electrons, and the two across it 0.44 each on average. These counts move charge from anions to cations, so they compare only between sites with like neighbours, and to about 0.03 electron. In our tests an imbalance of under 0.2 electron followed the gradient poorly.", "Where the asymmetry is near 1, Vzz's sign and axis say little.", "The remaining notes are on the crystal's structure and ground state.", "One compound that might be among its lowest competing phases, W₈O₂₁ (from the Materials Project, space group Pbam, with 116 atoms in its primitive cell), went uncalculated, so the energy above the hull may be too low.", "The electrons with a U may settle in several states, and this is the lowest that a search found in this cell.", "A U works against bonds between atoms of Mo or W, and favours moments in their place: in our tests with r²SCAN, it removed the pairs of MoO₂'s measured structure, and took the real La₂Mo₂O₇ from 9 to 67 meV per atom above the hull. This crystal has such bonds, so its energy above the hull is probably too high. Here such atoms have moments and lie near enough to bond, so those moments, the structure and any gap may be false."]}, "run_times": {"this_property": ["r²SCAN+U single point with electric field gradients (48 atoms, 80 k-points, spin-polarised): 2.2 min on 16 vCPUs (AMD EPYC).", "r²SCAN+U single point (48 atoms, 80 k-points, spin-polarised): 3.1 min on 16 vCPUs (AMD EPYC).", "Together these used 85 vCPU-minutes."]}}